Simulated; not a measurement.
{"formula": "C30H34N8O8", "space_group": "P-1", "property": "spin–orbit splittings at the band edges", "method": {"name": "r²SCAN with spin–orbit coupling", "program": "dft", "known_error": "In our tests on 11 semiconductors with no atom heavier than tellurium, r²SCAN's split-off energies were typically 5% under the measured ones (in Carrier and Wei, arXiv:cond-mat/0403409), while its gaps are usually too narrow, and its spin splittings have had only one test against measurement (Sakano et al., arXiv:1205.3005)."}, "notes": ["The bands, and so the gap, were made self-consistent with spin–orbit coupling, with no atom moved.", "The crystal has an inversion, which with time reversal keeps every level twofold, so no band's spins are split.", "Coordinates of k are in the reciprocal axes of the conventional cell.", "The remaining notes are on the crystal's structure and ground state.", "In a crystal of molecules, the gap in r²SCAN+rVV10 was typically 35 to 45% narrower than by G₀W₀ in our tests."], "structure": {"cell": {"a": 6.533, "b": 7.796, "c": 15.21, "alpha": 96.65, "beta": 102.5, "gamma": 105.06}, "sites": [["C", "2i", 0.0028, 0.0472, 0.0471], ["C", "2i", 0.124, 0.5684, 0.1149], ["C", "2i", 0.2149, 0.9189, 0.9517], ["C", "2i", 0.22, 0.8225, 0.8611], ["C", "2i", 0.2244, 0.4337, 0.6584], ["C", "2i", 0.2435, 0.9237, 0.3077], ["C", "2i", 0.2577, 0.3216, 0.5886], ["C", "2i", 0.28, 0.8072, 0.2343], ["C", "2i", 0.3259, 0.5707, 0.0984], ["C", "2i", 0.3644, 0.5026, 0.3664], ["C", "2i", 0.4118, 0.3991, 0.2978], ["C", "2i", 0.4704, 0.7548, 0.4964], ["C", "2i", 0.468, 0.3543, 0.5754], ["C", "2i", 0.487, 0.2994, 0.8465], ["C", "2i", 0.49, 0.8208, 0.2225], ["H", "2i", -0.0253, 0.4687, 0.0734], ["H", "2i", 0.042, 0.9656, 0.0986], ["H", "2i", 0.0641, 0.4118, 0.6717], ["H", "2i", 0.0964, 0.8321, 0.6727], ["H", "2i", 0.0734, 0.9135, 0.3074], ["H", "2i", 0.135, 0.1751, 0.067], ["H", "2i", 0.1204, 0.2113, 0.5475], ["H", "2i", 0.1707, 0.8309, 0.5807], ["H", "2i", 0.2003, 0.472, 0.376], ["H", "2i", 0.1996, 0.1313, 0.4303], ["H", "2i", 0.2635, 0.8435, 1.0049], ["H", "2i", 0.2843, 0.2884, 0.2507], ["H", "2i", 0.3451, 0.0479, 0.968], ["H", "2i", 0.3362, 0.4723, 0.0443], ["H", "2i", 0.3251, 0.2949, 0.8552], ["H", "2i", 0.3679, 0.6751, 0.8009], ["H", "2i", 0.3696, 0.0784, 0.7312], ["O", "2i", 0.0699, 0.8677, 0.6129], ["O", "2i", 0.0904, 0.8203, 0.7888], ["O", "2i", 0.2765, 0.7359, 0.4944], ["O", "2i", 0.375, 0.743, 0.8666], ["N", "2i", 0.0982, 0.6835, 0.1805], ["N", "2i", 0.3601, 0.1276, 0.4379], ["N", "2i", 0.3859, 0.5701, 0.714], ["N", "2i", 0.4079, 0.0282, 0.3706]], "relaxed_in": "r²SCAN+rVV10", "starting_structure": "a measured one from the Crystallography Open Database"}, "values": {"r²SCAN_gap_without_the_coupling_eV": 2.75, "r²SCAN_gap_with_the_coupling_eV": 2.75, "valence_top_at": "near k = (0.38, 0.38, −0.29)", "conduction_bottom_at": "near k = (0.04, −0.21, 0.21)", "valence_spin_splitting_meV": 0, "valence_spin_splitting_coefficient_α_eV_Å": 0, "conduction_spin_splitting_meV": 0, "conduction_spin_splitting_coefficient_α_eV_Å": 0}, "ground_state": {"method": "r²SCAN+rVV10", "program": "dft", "energy_above_hull_meV_per_atom": 207, "magnetic_order": "none"}, "notes_on_the_results": {"notes": ["Without the coupling, neither edge is a threefold level that lies clear of the other bands, so no split-off energy is given."]}, "run_times": {"this_property": ["r²SCAN single point, 2 runs (80 atoms): 12 s (18 k-points) and 26 s (72 k-points) on 16 vCPUs (AMD EPYC).", "r²SCAN single point with band energies, 2 runs (80 atoms, 18 k-points): 26 s (bands at 70 k-points) and 28 s (bands at 54 k-points) on 16 vCPUs (AMD EPYC).", "r²SCAN+SOC single point with band energies (80 atoms, 18 k-points, with a search for the band edges over many further k-points): 47 s on 16 vCPUs (AMD EPYC).", "Together these used 37 vCPU-minutes."]}}